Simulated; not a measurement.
{"formula": "Sr2GaAlSe5", "space_group": "Cmc2_1", "property": "point defect", "of": {"defect": "Ga on Sr's site", "site": ["Sr", "4a", 0, 0.1231, 0.3794]}, "method": {"name": "r²SCAN+rVV10 supercell at one k-point, searched from several starting structures in PBEsol, corrected for its size, and set against HSE06's band edges", "program": "VASP 6.6.1, with our DFT code for the band edges and the permittivity, and pydefect 0.10.1 for the correction"}, "notes": ["Charges from +1 to −1 were calculated, in a supercell of 54 atoms whose images lie 11.0 Å apart. There, at one mean-value k-point, away from Γ, VASP relaxed 13 defect structures with PBEsol, and then, with r²SCAN+rVV10, the best at each charge that the defect held. A relaxation stops, often at its first step in the second functional, once it is predicted to gain under 4 meV more in the first or 8 meV in the second, and that gain is counted. One that runs out of steps may have up to 50 meV left. The size correction (after Kumagai and Oba) uses a static permittivity of 12.5 to 16.3 by axis. Of two sites it is on the one that is lowest at a charge of +1, by 0.10 eV in PBEsol. Its other charges were started only there, and on another site its levels may differ.", "Only the nearest neighbours are listed, so longer bonds may be left out.", "The remaining notes are on the crystal's structure and ground state.", "The gap in r²SCAN+rVV10 is typically 20 to 30% too narrow, by our tests."], "caution": "Some of these results are doubtful; see the notes after them.", "values": {"host_band_gap_eV": 2.27, "stable_charges": [1, -1], "further_charges_may_be_stable": true, "transition_levels": [{"charges": "+1/-1", "above_valence_band_eV": 1.1, "below_conduction_band_eV": 1.17}], "formation_energy_with_fermi_level_at_valence_band_top_eV": {"+1": 0.29, "0": 1.57, "-1": 2.49}, "formation_energy_with_fermi_level_in_mid_gap_eV": 1.35, "growth_for_these_energies": {"favours_the_defect": "most", "chemical_potentials_from_elements_at_0_K_eV": {"Ga": -0.19, "Sr": -3.61}, "in_equilibrium_with": ["the phases into which the crystal would decompose, in its place", "solid SrSe from the Materials Project", "solid GaSe from the Materials Project"]}, "opposite_growth": {"chemical_potentials_from_elements_at_0_K_eV": {"Ga": -1.94, "Sr": -4.78}, "in_equilibrium_with": ["the phases into which the crystal would decompose, in its place", "elemental Se", "solid SrSe from the Materials Project", "solid SrGa₂Se₄ from OQMD"], "adds_to_formation_energy_eV": 0.58}, "capture_of_a_carrier": {"charge_before": 0, "captures": "hole", "zero_phonon_line_eV": 1.28, "relaxation_energy_eV": 0.63, "mean_phonon_energy_meV": 19, "huang_rhys_factor": 33.7, "classical_barrier_to_nonradiative_capture_eV": 0.16, "emission_peak_if_radiative_eV": 0.65, "emission_width_at_300_K_eV": 0.43}}, "structure": {"cell": {"a": 3.889, "b": 18.713, "c": 12.404}, "sites": [["Sr", "4a", 0, 0.1156, 0], ["Sr", "4a", 0, 0.1231, 0.3794], ["Ga", "4a", 0, 0.4371, 0.2329], ["Al", "4a", 0, 0.2265, 0.6575], ["Se", "4a", 0, 0.0429, 0.6222], ["Se", "4a", 0, 0.2835, 0.0216], ["Se", "4a", 0, 0.3114, 0.2926], ["Se", "4a", 0, 0.3525, 0.687], ["Se", "4a", 0, 0.4956, 0.4007]], "relaxed_in": "r²SCAN+rVV10", "starting_structure": "a calculated one from the Alexandria database"}, "ground_state": {"method": "r²SCAN+rVV10", "program": "our DFT code", "energy_above_hull_meV_per_atom": 67, "magnetic_order": "none"}, "notes_on_the_results": {"notes": ["Aligned by the mean electrostatic potential, HSE06's valence-band top lies 0.32 eV below r²SCAN+rVV10's, and its conduction-band bottom 0.17 eV above r²SCAN+rVV10's, whose gap is 1.77 eV with the supercell's settings. Unless it is said below, a deep level stays put while those edges move, so its depth changes by that edge's shift.", "The level (+1/−1) takes more than one electron at once (negative U), and there the charge 0 lies 0.18 eV higher.", "At a charge of +1, it has 5 Se at 2.57 to 2.61 Å, where Sr had 8 Se at 3.09 to 3.69 Å (of which 4 Se are now 4.40 to 4.67 Å away), and lies 1.7 Å off the site. At a charge of −1, it has 8 Se at 2.97 to 3.65 Å, where Sr had 8 Se at 3.09 to 3.69 Å.", "These energies put the crystal 67 meV per atom above its competing phases of other formulas, so it is taken as level with them, which narrows the chemical potentials' range or fixes them.", "At a charge of 0 the defect can capture a hole from the valence-band top, which frees 1.28 eV. The atoms then move, by 4.6 amu^½ Å in mass-weighted distance, and give 0.63 eV to phonons, so the emission peaks at 0.65 eV. Of that relaxation, 0.14 eV is the correction for the cell's size, mostly for the ions' polarisation beyond it. The motion and its forces are only those within the cell. By the forces that set off that motion, the phonons' mean energy is 19 meV, and so the Huang–Rhys factor is 34. That makes the band 0.26 eV wide at half its height in the cold, and 0.43 eV at 300 K. The two states' parabolas cross 0.16 eV up, which is the classical barrier to capture without light. Any error in HSE06's gap passes into these energies. This capture is at the level (+1/0), 1.28 eV above the valence-band top and 0.99 eV below the conduction-band bottom. That isn't among the levels above, since the state at a charge of 0 misses being stable by 0.18 eV where it comes nearest. In that state, with one unpaired electron and 44% of the atoms' spin on one Ga, it has 5 Se at 2.70 to 2.77 Å, where Sr had 8 Se at 3.09 to 3.69 Å (of which 4 Se are now 4.17 to 4.43 Å away), and lies 1.5 Å off the site. Stiff modes rule the phonons' mean energy, so the Huang–Rhys factor is a lower bound. In our tests in GaN, this method's emission peaks were 0.15 to 0.9 eV too low.", "A separate search, for the crystal's doping limits, found this defect lower, with a formation energy at the valence-band top of 2.33 eV at a charge of −1, though perhaps on another site. So a stable charge or a level may be missing or wrong here.", "No growth is in equilibrium with so unstable a crystal. Its own atoms' chemical potentials are on average 0.07 eV higher than those that are used, and one element's may be many times that, which would shift the formation energies, but not the levels."], "on_the_method": {"known_error": "This sort of defect wasn't checked systematically, but donors' levels deeper than 0.1 eV were 0.4 eV from measured ones on average, and anion vacancies' 0.6 eV; formation energies were 0.5 eV off for Schottky and Frenkel pairs, nearly all in halides, and a like calculation of neutral oxygen vacancies was 0.8 eV off."}}, "run_times": {"this_property": ["Our DFT code, r²SCAN single point, 2 runs (18 atoms): 13 s (20 k-points) and 39 s (80 k-points) on 4 vCPUs (AMD EPYC).", "Our DFT code, r²SCAN single point with band energies (18 atoms, 20 k-points, bands at 48 k-points): 17 s on 16 vCPUs (AMD EPYC).", "Our DFT code, r²SCAN single point with band energies, 2 runs (18 atoms): 20 s (20 k-points, bands at 8 k-points) and 31 s (81 k-points, bands at 4 k-points) on 4 vCPUs (AMD EPYC).", "Our DFT code, HSE06 single point with band energies (18 atoms, 20 k-points, bands at 1 k-point): 3.3 min on 16 vCPUs (AMD EPYC).", "Our DFT code, r²SCAN DFPT Γ-point phonons, permittivity and Born charges with their ground state (18 atoms, 40 k-points, further k-points of its own for the field's response): 2.8 min on 16 vCPUs (AMD EPYC).", "pydefect, finite-size charge corrections, 14 runs: 2 to 3 s each on 4 vCPUs, summing to 33 s.", "Its runs, timed or not, include those on the perfect crystal, and any on an element, but not those behind its hull of competing phases."]}}